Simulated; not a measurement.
{"formula": "Nb3IBr7", "space_group": "P3m1", "property": "refractive index and optical absorption", "method": {"name": "r²SCAN+rVV10 by independent particles, moved to HSE06's gap, without excitons, local fields, phonons or spin–orbit coupling", "program": "dft", "known_error": "We have no test on magnets, and in our tests on 54 other crystals with direct gaps over 1.2 eV, it missed the refractive index measured below the gap by 3% on average."}, "notes": ["In a magnet one shift for all transitions is crude, and those within an ion's own shell, which colour many such crystals, are missing. Local fields would lower the index and the absorption most for light polarised perpendicular to its layers. In our tests on four layered semiconductors, that index less the one within the layers was 0.2 to 0.6 too high, so a large birefringence may be half the real one, and a small one many times too small or of the wrong sign. If p, d or f levels of I form a band edge, spin–orbit coupling mixes them, which can brighten a weak or forbidden transition, though not one that parity forbids, and can shrink the spread between polarisations.", "Spin–orbit coupling, which is left out, may change the gap and this spectrum.", "The onsets share the error of HSE06's gap. We have no test on such magnets, and in our tests on 44 magnetic insulators of 3d metals HSE06 missed the measured gap by 0.7 eV on average.", "The remaining notes are on the crystal's structure and ground state.", "r²SCAN+rVV10 can choose the wrong magnetic order, or give one to a crystal that really has none."], "caution": "Some of these results are doubtful; see the notes after them.", "values": {"refractive_index_at_long_wavelengths": 2.7, "electronic_permittivity": 7.3, "refractive_index_at_589_nm": 2.48, "refractive_index_at_589_nm_by_polarisation": {"across c": 2.54, "along c": 2.37}, "birefringence_at_long_wavelengths": 0.371, "birefringence_at_589_nm": 0.167, "abbe_number": null, "onset_of_direct_absorption_at_1_per_μm_eV": 1.22, "onset_above_band_gap_eV": 0.08, "onset_of_direct_absorption_at_10_per_μm_eV": 1.23, "direct_absorption_at_589_nm_per_μm": 4.4, "efficiency_of_an_ideal_solar_cell_0.5_μm_thick_by_direct_absorption_percent": 26.7}, "structure": {"cell": {"a": 7.139, "c": 6.912}, "sites": [["Nb", "3d", 0.1351, 0.8649, 0], ["I", "1a", 0, 0, 0.3127], ["Br", "1b", "1/3", "2/3", 0.7925], ["Br", "3d", 0.502, 0.498, 0.2053], ["Br", "3d", 0.8324, 0.1676, 0.7484]], "relaxed_in": "r²SCAN+rVV10", "starting_structure": "a calculated one from the Alexandria database"}, "ground_state": {"method": "r²SCAN+rVV10", "program": "dft", "energy_above_hull_meV_per_atom": 10, "magnetic_order": "antiferromagnetic"}, "notes_on_the_results": {"notes": ["Every transition is moved up by 0.58 eV, which makes the least direct gap 1.22 eV, as in HSE06. The band gap in HSE06 is 1.15 eV, and without phonons nothing is absorbed between the two.", "The transition across r²SCAN+rVV10's least direct gap is weak: its Kane energy 2|p|²/m is 0.04 eV, as a mean over polarisations (0.00 across c and 0.13 along c). The first transition at that point whose mean Kane energy is 1 eV or more lies 2.12 eV higher. But absorption is strong just above that gap, so the transition across the least direct gap doesn't describe the edge.", "Some polarisation reaches 1 per μm at 1.22 eV, and at 1.33 eV all of them do, a spread of 0.10 eV. By axis, it is first reached at 1.33 eV across c and 1.22 eV along c.", "Up to 8 eV, the mean ε₂, smoothed by 0.1 eV, has 5 peaks, of which the lowest in energy and the most prominent are 6.2 at 1.5 eV, 1.8 at 2.6 eV, 7.6 at 4.1 eV and 7.7 at 6.7 eV.", "Light of 589 nm lies above the direct gap, so the index there is the real part of a complex one, which we haven't tested and which can change fast with the wavelength. The mean index rises by 0.2340 from 656 to 486 nm, for an Abbe number of 6.3, which doesn't count, since the crystal absorbs at or near those wavelengths.", "Sunlight (AM1.5G) offers 42.6 mA/cm² above the band gap of 1.15 eV, of which a film 500 nm thick on a mirror, with no reflection at its front, absorbs 34.1 by direct transitions. With only the radiative loss of a perfect absorber with that gap, a film's efficiency would be 26.7%.", "The remaining notes are on the crystal's structure and ground state.", "Where a spin is spread over several atoms, as here, the gap in r²SCAN+rVV10 was typically about half of HSE06's in our tests."]}, "run_times": {"this_property": ["HSE06 single point with band energies (22 atoms, 18 k-points, bands at 3 k-points, spin-polarised): 3.8 min on 16 vCPUs (Intel Xeon).", "r²SCAN+rVV10 single point with independent-particle optics (22 atoms, 72 k-points, 244 bands, k·p interpolation between the k-points, spin-polarised): 56 s on 16 vCPUs (AMD EPYC).", "r²SCAN+rVV10 single point with independent-particle optics (22 atoms, 72 k-points, 1 k-point for the optics, 64 empty bands, spin-polarised): 45 s on 16 vCPUs (AMD EPYC).", "Together these used 88 vCPU-minutes."]}}